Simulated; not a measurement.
{"formula": "Sc2MgAg6", "space_group": "C2/m", "property": "orbital make-up of the electronic states", "method": {"name": "r²SCAN, with Löwdin's projections of the states", "program": "our DFT code", "known_error": "In our tests on 61 crystals, our DFT code and VASP agreed within 0.05 eV on a centre and 1 point on a share nine times in ten, but another choice of orbitals often changes a share by 10 to 60% of itself, and typically moves a centre by 0.1 eV, or by 0.3 for an early metal's d and 0.7 for a metal's p."}, "notes": ["Our DFT code projects the states on free atoms' orbitals, made orthogonal by Löwdin's method, and our own script averages over energy, so counts and shares are approximate.", "A shell's centre is the mean energy of the middle 80% of its filled states, over all its element's atoms, and its marks are the means around their 10% and 90% points. Its count includes its share of the bonds, so a formally empty shell has one too.", "Energies are from the Fermi level, and states are counted down to −12 eV, or −17 for Sc 3d. A shell may have gaps between its marks, so its centre is a mean and needn't be a level. Weight in a distant band can pull a mark far out, and the centre too.", "Densities of states are of both spins, and are converged to about 5%, except beside narrow peaks and in dips. Those at the Fermi level are averaged over about 0.1 eV, so beside a steep edge they take in its tail.", "The d shell of Sc is wide enough to take in part of the neighbours' states, so its weight in the filled states and at the Fermi level can be too high."], "caution": "Some of these results are doubtful; see the notes after them.", "values": {"filled_shells": {"Sc 3d": {"electrons_per_atom": 1.9, "centre_eV": -1.88, "lower_mark_eV": -5.7, "upper_mark_eV": -0.2}, "Ag 4d": {"electrons_per_atom": 9.8, "centre_eV": -5.19, "lower_mark_eV": -6.1, "upper_mark_eV": -4.2}}, "states_at_the_fermi_level_per_eV_per_atom": 0.49, "mean_states_per_eV_per_atom_in_ranges_from_the_fermi_level": {"−1.5 to 0 eV": 0.4, "−0.3 to 0 eV": 0.5, "0 to 0.3 eV": 0.46, "0 to 1.5 eV": 0.46}, "shares_at_the_fermi_level_percent": {"Sc 3d": 50, "Ag 4d": 6, "the rest": 45}, "states_at_the_fermi_level_per_eV_per_atom_of_its_element": {"Sc 3d": 1.1, "Ag 4d": 0.041}}, "structure": {"cell": {"a": 5.045, "b": 14.972, "c": 5.003, "beta": 118.61}, "sites": [["Sc", "4g", 0, 0.1647, 0], ["Mg", "2c", 0, 0, 0.5], ["Ag", "4i", 0.3385, 0, 0.1758], ["Ag", "8j", 0.1657, 0.3322, 0.3324]], "relaxed_in": "r²SCAN", "starting_structure": "a calculated one from the Alexandria database"}, "ground_state": {"method": "r²SCAN", "program": "our DFT code", "energy_above_hull_meV_per_atom": 52, "magnetic_order": "none"}, "notes_on_the_results": {"notes": ["Within 1.5 eV of the Fermi level the density of states, per eV and atom and averaged over about 0.1 eV, is highest (0.88) at the upper end of that range. Within 1.5 eV of the Fermi level it is lowest (0.30) at −1.15 eV.", "The rest of the states lies in shells that aren't named, such as most elements' outer s, or in no orbital, as between the atoms. At the Fermi level it is so large that the named shells are a poor description. Most metals' empty p shells aren't projected on, so their neighbours' counts and shares take in part of that weight."]}, "run_times": {"this_property": ["Our DFT code, r²SCAN single point with density of states (9 atoms, 648 k-points, 3,840-point k-mesh for the density of states): 65 s on 16 vCPUs (AMD EPYC)."]}}